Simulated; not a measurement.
{"formula": "Bi1.917Cr0.083S3", "space_group": "P1", "property": "random alloy", "of": {"alloy": "(Bi1-xCrx)2S3", "x": 0.042}, "method": {"name": "r²SCAN+rVV10 on a special quasirandom cell of 60 atoms, at 0 K and without the entropy of mixing; the gap is HSE06's without spin–orbit coupling, from that cell's highest filled level to its lowest empty one", "program": "The DFT code, and icet 4.0 for the arrangement", "known_error": "In our tests on 44 magnetic insulators of 3d metals, HSE06 missed the measured gap, mostly an edge of absorption, by 0.7 eV on average, and was usually too wide."}, "notes": ["The gap is that of one small arrangement, whose outermost levels may lie on a few atoms, so it can differ in a larger cell.", "In our tests two codes' mixing energies differed by up to 1.3 meV per atom, which here would be 0.08 eV in the interaction parameter.", "Without a U, r²SCAN's gap in a compound with moments on an open d shell can be several times too narrow, or missing.", "HSE06 can hold up the moments of an open d shell, and open a false gap in a compound that is really a metal, or make a real gap far too wide.", "r²SCAN+rVV10 can choose the wrong magnetic order for an end member, or give one to a crystal that really has none.", "Spin–orbit coupling is left out, which may narrow the gap.", "The cell holds a single Cr atom, so it shows an isolated impurity and no clusters.", "Cr could take 8 kinds of site, and which it prefers wasn't sought."], "caution": "Some of these results are doubtful; see the notes after them.", "structure": {"cell": {"a": 3.997, "b": 10.316, "c": 12.74, "alpha": 90, "beta": 90, "gamma": 90}, "sites": [[{"Bi": 0.958, "Cr": 0.042}, "1a", 0, 0, 0], [{"Bi": 0.958, "Cr": 0.042}, "1a", 0, 0.1598, 0.5], [{"Bi": 0.958, "Cr": 0.042}, "1a", 0, 0.3523, 0.1862], [{"Bi": 0.958, "Cr": 0.042}, "1a", 0, 0.8075, 0.6862], [{"Bi": 0.958, "Cr": 0.042}, "1a", 0.375, 0.8523, 0.3879], [{"Bi": 0.958, "Cr": 0.042}, "1a", 0.5, 0.3075, 0.8879], [{"Bi": 0.958, "Cr": 0.042}, "1a", 0.5, 0.5, 0.5741], [{"Bi": 0.958, "Cr": 0.042}, "1a", 0.5, 0.6598, 0.0741], ["S", "1a", 0, 0.1476, 0.8258], ["S", "1a", 0, 0.3626, 0.6594], ["S", "1a", 0, 0.4768, 0.0011], ["S", "1a", 0, 0.7972, 0.1594], ["S", "1a", 0.5, 0.183, 0.073], ["S", "1a", 0.5, 0.2972, 0.4146], ["S", "1a", 0.5, 0.6476, 0.7483], ["S", "1a", 0.5, 0.8626, 0.9146], ["S", "1a", 0.5, 0.9768, 0.573], ["S", "1a", 0.75, 0.0122, 0.3258], ["S", "1a", 0.75, 0.5122, 0.2483], ["S", "1a", 0.875, 0.683, 0.5011]], "relaxed_in": "r²SCAN+rVV10", "starting_structure": "one between the relaxed Bi2S3 and Cr2S3, both begun in the structure of Bi2S3, which is a measured one from the Crystallography Open Database"}, "values": {"band_gap_eV": 1.93, "mixing_energy_meV_per_atom": 17.3, "interaction_parameter_eV_per_shared_site": 1.083, "formation_energy_eV_per_atom": -0.455, "net_spin_moment_μB_per_atom": 0.05, "mean_sizes_of_spin_moments_in_atomic_spheres_μB": {"Cr": 2.76}, "density_g_per_cm3": 6.34, "volume_Å3_per_atom": 26.26, "volume_above_vegards_law_percent": 5.7}, "ground_state": {"method": "r²SCAN+rVV10", "program": "dft", "energy_above_hull_meV_per_atom": 24}, "notes_on_the_results": {"notes": ["The cell didn't keep the structure that is given, since its atoms moved up to 1.2 Å from their sites, so its values are those of a distorted form.", "Cr2S3 relaxes far from this structure, into space group Pmc2_1, and the mixing energy and Vegard's law are taken from that form.", "Among measured and predicted phases the hull is of Bi2S3 (Pnma) and BiCrS3 (Pnma), and lies 7 meV per atom below those end members.", "The cell's spins were started in the ferromagnetic order that was found for Cr2S3. No other start was tried, so a lower state may exist, and a real alloy's spins may be disordered. The mixing energy is taken from each end member's own lowest state, which for Bi2S3 has no moments.", "One atom has most of the cell's spin, so the net moment is an isolated impurity's, and tells of no order.", "The structure is the supercell's average, in Bi2S3's symmetry, and the atoms lie up to 1.25 Å from its sites. A learned potential took the relaxation's first steps, and DFT finished it.", "The formation energy is relative to rhombohedral Bi, antiferromagnetic bcc Cr and orthorhombic S₈."]}, "run_times": {"this_property": ["r²SCAN+rVV10 single point, 2 runs (20 atoms): 8 s (12 k-points) and 31 s (20 k-points, spin-polarised) on 4 vCPUs.", "r²SCAN+rVV10 relaxation (20 atoms, 20 k-points, 7 steps): 17 s on 4 vCPUs (AMD EPYC 9R45).", "r²SCAN+rVV10 relaxation (20 atoms, 90 k-points, 2 steps): 17 s on 16 vCPUs (AMD EPYC).", "r²SCAN+rVV10 single point with band energies, 3 runs (20 atoms, 20 k-points): from 5 s (bands at 22 k-points) to 8 s (bands at 59 k-points) on 16 vCPUs (AMD EPYC), summing to 20 s.", "r²SCAN+rVV10 single point with band energies, 2 runs (20 atoms, 20 k-points, bands at 10 k-points): 9 to 11 s each on 4 vCPUs (AMD EPYC).", "r²SCAN+rVV10+SOC single point with band energies, 2 runs (20 atoms, 12 k-points): 13 s (bands at 16 k-points) and 18 s (with a search for the band edges over many further k-points) on 16 vCPUs (AMD EPYC).", "The learned potential PET-OMat, first guess at the structure, which DFT may not use (20 atoms): 22 s on 4 vCPUs (AMD EPYC).", "r²SCAN+rVV10 single point, 4 runs (20 atoms): from 9 s (36 k-points, light settings) to 22 s (20 k-points, spin-polarised) on 4 vCPUs (AMD EPYC), summing to 67 s.", "r²SCAN+rVV10 single point, 79 runs (spin-polarised): from 7 s (20 atoms, 36 k-points, light settings) to 5.5 min (60 atoms, 72 k-points) on 16 vCPUs (AMD EPYC), summing to 21 min.", "r²SCAN+rVV10 relaxation, 21 runs (spin-polarised): from 10 s (20 atoms, 36 k-points, 2 steps) to 6.3 min (60 atoms, 24 k-points, 7 steps) on 16 vCPUs (AMD EPYC), summing to 22 min.", "r²SCAN+rVV10 single point with band energies, 8 runs (spin-polarised): from 51 s (20 atoms, 224 k-points, bands at 9 k-points) to 9.1 min (60 atoms, 72 k-points, bands at 45 k-points) on 16 vCPUs (AMD EPYC), summing to 35 min.", "The learned potential PET-OMat, relaxations of the shaken end members, with the choice of their supercell (60 atoms): 50 s on 4 vCPUs (AMD EPYC).", "icet and the learned potential PET-OMat, search for a special quasirandom structure, and its relaxation to start DFT from (60 atoms): 99 s on 4 vCPUs (AMD EPYC).", "HSE06 single point with band energies (60 atoms, 4 k-points, bands at 3 k-points, spin-polarised): 5.3 min on 32 vCPUs (AMD EPYC).", "PBEsol+U single point (60 atoms, 2 k-points, spin-polarised): 47 s on 4 vCPUs (AMD EPYC).", "HSE06 single point (60 atoms, 4 k-points, spin-polarised): 1.9 min on 32 vCPUs (AMD EPYC).", "Together these used 25 vCPU-hours.", "Of these, the runs added for a random alloy's supercell (methods run: r²SCAN+rVV10, a learned potential, HSE06, PBEsol+U) used 25 vCPU-hours.", "A calculation may also rest on runs that weren't added for it.", "Its runs, timed or not, include those on its pure end members."]}}